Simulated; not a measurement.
{"material": "amorphous Zr₉₂Ba₈ oxide", "family": "amorphous high-κ oxides", "design": {"base": "Zr", "second": "Ba", "second_percent": 8, "third": null, "third_percent": 0, "fourth": null, "fourth_percent": 0, "nitrogen": 0}, "nominal_atomic_percent": {"Ba": 2.74, "O": 65.75, "Zr": 31.51}, "method": "One cell of this glass, which learned potentials quenched from the melt and DFT then relaxed. One cell's values scatter about the glass's. Springs kept the hot anions from pairing. So fast a quench leaves more disorder than a real glass has, and the composition may really crystallise or unmix. VASP then calculated the cells in r²SCAN+rVV10 at one k-point, without spin. A cell counts as relaxed if no force is over 0.15 eV/Å. A learned potential proposes how the ions follow a strain or a field, and directions in which it slides are pinned. That can leave one cell's modulus a fifth too high. The moduli are Voigt's averages, an upper bound. Neighbours are counted within 1.32 times the cation's usual distance to its three nearest anions, and their means are over the cations. The mean bond length averages each kind of bond's median. The formation energy is from the elements' crystals and molecules, whose runs had their own cutoff and k-meshes, with no correction. The electrons' responses are plain r²SCAN's. The spectrum is of independent electrons on a finer mesh, with the empty bands raised by HSE06's shift. Tauc's line is fitted where α is 30,000 to 200,000 per cm, and no gap is given where it ends well below the cells' lowest transitions. The index is at 633 nm, from ε∞ in a finite field, with that spectrum's dispersion.", "check_against_measurements": {"summary": "Against measurements on dense films and bulk glasses of oxides and oxynitrides, this method's mean error, and its root-mean-square error in a change, were: density 1% low and 5% (45 cases); Young's modulus 18% low and 21% (29 cases); index 1% high and 3% (34 cases); dielectric constant κ 3% low and 37% (76 cases); Tauc gap 13% low and 23% (31 cases, and 1 with no value). Over amorphous materials of all sorts, they were 1% high and 2% for 50 bond lengths, and 1% high and 13% for 53 coordination numbers. No formation energy or thermal conductivity was compared.", "properties": {"density": {"bar": "met", "least_change_taken_as_resolved": "12%"}, "Young's modulus": {"bar": "missed, with an error in a change of 21% (23% among films), against a bar of 11% and 64% for predicting no change", "least_change_taken_as_resolved": "26%"}, "refractive index": {"bar": "missed, with an error in a change of 4.1% among films, against a bar of 3.5% and 19% for predicting no change", "least_change_taken_as_resolved": "7%"}, "dielectric constant κ": {"bar": "missed, with an error in a change of 37% (45% among films), against a bar of 15% and 90% for predicting no change", "least_change_taken_as_resolved": "57%"}, "Tauc gap": {"bar": "missed, with an error in a change of 23%, against a bar of 9% and 39% for predicting no change", "least_change_taken_as_resolved": "26%"}, "mean bond length": {"bar": "missed, with an error in a change of 2.7% among films, against a bar of 2% and 22% for predicting no change", "least_change_taken_as_resolved": "4%"}, "mean coordination number": {"bar": "missed, with an error in a change of 13% (15% among films), against a bar of 10% and 69% for predicting no change", "least_change_taken_as_resolved": "17%"}}}, "known_limit": "In the comparison with measurements, five of nine films with much La or Zr had a calculated κ of 1.6 to 1.8 times the measured one, though two of LaLuO₃ had a third too little. So a rise in κ that comes from adding either may not be real.", "atoms_in_the_cell": {"Ba": 3, "O": 67, "Zr": 32}, "density_g_per_cm3": 5.233, "youngs_modulus_gpa": 120.05, "mean_coordination": 6.543, "mean_bond_length_angstrom": 2.196, "formation_energy_ev_per_atom": -3.632, "static_dielectric_constant": 21.209, "refractive_index": 2.106, "tauc_gap_ev": 5.202, "bulk_modulus_gpa": 112.608, "shear_modulus_gpa": 45.394, "electronic_dielectric_constant": 4.291, "hse06_gap_between_levels_at_gamma_ev": 5.24, "failures": [], "structure_from_the_learned_potential": {"cubic_cell_side_angstrom": 11.187, "positions_angstrom": {"Ba": [[1.916, 0.224, 10.145], [1.316, 2.965, 1.823], [7.358, 3.846, 7.269]], "O": [[10.991, 10.645, 4.127], [5.534, 11.173, 6.436], [6.041, 3.57, 3.427], [1.118, 9.684, 8.571], [0.031, 4.876, 8.524], [7.623, 0.864, 10.678], [8.816, 9.604, 0.969], [9.322, 4.739, 10.273], [1.492, 5.944, 2.696], [5.595, 5.71, 6.108], [11.186, 6.633, 4.877], [9.847, 6.537, 0.965], [11.081, 2.073, 4.212], [2.378, 0.457, 1.421], [3.401, 9.025, 10.085], [3.745, 9.877, 2.913], [0.298, 7.392, 8.475], [5.262, 2.875, 5.937], [5.105, 10.739, 0.356], [1.284, 7.442, 10.869], [3.42, 7.787, 1.557], [5.133, 5.821, 2.976], [7.677, 3.048, 1.626], [6.476, 8.275, 7.049], [2.913, 8.645, 7.024], [6.465, 1.705, 8.495], [0.475, 0.931, 6.443], [3.028, 0.404, 6.49], [1.353, 2.759, 9.456], [9.998, 10.98, 9.757], [10.032, 4.683, 2.836], [2.167, 9.699, 4.772], [2.699, 0.989, 3.9], [7.341, 5.672, 1.114], [10.151, 2.438, 0.363], [9.319, 4.887, 6.118], [5.252, 2.113, 1.356], [4.73, 6.295, 0.097], [0.681, 4.873, 0.162], [0.594, 4.079, 5.532], [3.578, 6.725, 4.777], [6.674, 8.206, 10.459], [0.3, 8.674, 2.576], [9.417, 2.311, 8.443], [6.854, 5.816, 8.829], [8.122, 9.795, 8.219], [8.424, 10.206, 4.67], [6.155, 8.296, 1.876], [2.647, 2.811, 6.954], [2.745, 5.68, 9.684], [9.25, 7.817, 10.013], [9.244, 7.394, 7.432], [4.271, 3.872, 8.4], [8.516, 2.313, 4.679], [4.401, 7.075, 8.432], [2.899, 3.917, 4.383], [5.854, 3.751, 10.631], [4.117, 1.281, 9.423], [8.918, 7.846, 2.942], [8.285, 0.588, 6.672], [5.208, 8.914, 4.923], [11.032, 11.047, 1.591], [5.554, 0.555, 3.652], [10.528, 9.868, 6.673], [1.886, 5.875, 6.898], [3.498, 4.299, 1.238], [8.502, 0.519, 2.42]], "Zr": [[4.311, 0.424, 1.946], [10.896, 6.343, 10.292], [2.589, 6.037, 0.683], [8.298, 0.671, 8.723], [9.506, 9.788, 2.922], [4.647, 7.482, 6.478], [5.58, 4.386, 1.475], [4.664, 7.779, 3.146], [9.914, 0.57, 5.399], [4.113, 10.721, 4.904], [5.736, 1.698, 10.508], [8.943, 4.449, 1.033], [8.041, 7.74, 0.883], [9.429, 0.457, 0.547], [2.179, 4.243, 8.291], [1.401, 10.172, 6.571], [5.003, 5.37, 9.509], [1.74, 2.148, 5.321], [10.613, 3.23, 9.699], [10.751, 6.116, 6.882], [7.575, 7.625, 8.656], [7.167, 10.047, 6.251], [1.483, 10.38, 2.877], [4.85, 4.504, 4.724], [2.413, 7.808, 8.878], [10.785, 6.842, 2.802], [1.865, 5.651, 4.77], [10.265, 9.161, 8.544], [4.496, 1.775, 7.436], [9.984, 3.774, 4.601], [7.145, 1.843, 3.199], [4.894, 8.629, 0.148]]}}, "structure_relaxed_by_dft": {"cubic_cell_side_angstrom": 11.179, "positions_angstrom": {"Ba": [[1.919, 0.226, 10.145], [1.306, 2.954, 1.822], [7.35, 3.844, 7.274]], "O": [[10.996, 10.653, 4.107], [5.516, 11.167, 6.446], [6.068, 3.585, 3.42], [1.119, 9.667, 8.574], [0.036, 4.86, 8.511], [7.612, 0.84, 10.671], [8.797, 9.596, 0.973], [9.311, 4.73, 10.252], [1.497, 5.945, 2.682], [5.588, 5.715, 6.094], [11.166, 6.611, 4.861], [9.834, 6.526, 0.95], [11.084, 2.082, 4.204], [2.36, 0.451, 1.426], [3.407, 9.015, 10.069], [3.759, 9.873, 2.913], [0.29, 7.375, 8.465], [5.265, 2.872, 5.931], [5.078, 10.751, 0.376], [1.284, 7.433, 10.859], [3.42, 7.805, 1.547], [5.11, 5.823, 2.978], [7.687, 3.017, 1.608], [6.45, 8.286, 7.065], [2.915, 8.655, 7.017], [6.458, 1.697, 8.498], [0.47, 0.944, 6.433], [3.018, 0.416, 6.493], [1.36, 2.75, 9.456], [9.989, 10.959, 9.754], [10.021, 4.679, 2.823], [2.169, 9.718, 4.769], [2.758, 1.024, 3.887], [7.334, 5.665, 1.125], [10.155, 2.435, 0.358], [9.321, 4.86, 6.134], [5.249, 2.125, 1.365], [4.727, 6.27, 0.124], [0.673, 4.863, 0.159], [0.604, 4.083, 5.52], [3.555, 6.766, 4.769], [6.655, 8.2, 10.449], [0.297, 8.654, 2.573], [9.404, 2.301, 8.435], [6.846, 5.812, 8.82], [8.123, 9.781, 8.203], [8.44, 10.181, 4.667], [6.16, 8.29, 1.878], [2.647, 2.816, 6.948], [2.747, 5.674, 9.687], [9.239, 7.814, 10.011], [9.228, 7.383, 7.419], [4.275, 3.864, 8.401], [8.518, 2.314, 4.684], [4.383, 7.058, 8.414], [2.902, 3.919, 4.372], [5.851, 3.749, 10.626], [4.107, 1.279, 9.423], [8.912, 7.825, 2.937], [8.269, 0.576, 6.656], [5.225, 8.924, 4.917], [11.022, 11.02, 1.582], [5.57, 0.558, 3.665], [10.53, 9.865, 6.668], [1.898, 5.877, 6.892], [3.478, 4.279, 1.239], [8.516, 0.515, 2.437]], "Zr": [[4.287, 0.461, 1.982], [10.879, 6.337, 10.277], [2.585, 6.034, 0.697], [8.29, 0.66, 8.712], [9.508, 9.773, 2.918], [4.638, 7.49, 6.474], [5.563, 4.392, 1.468], [4.661, 7.791, 3.149], [9.908, 0.574, 5.386], [4.116, 10.725, 4.908], [5.732, 1.688, 10.513], [8.932, 4.434, 1.024], [8.021, 7.729, 0.878], [9.414, 0.453, 0.554], [2.182, 4.241, 8.293], [1.412, 10.176, 6.581], [5.0, 5.367, 9.514], [1.749, 2.157, 5.307], [10.609, 3.223, 9.688], [10.742, 6.113, 6.87], [7.569, 7.623, 8.645], [7.153, 10.037, 6.227], [1.476, 10.341, 2.861], [4.858, 4.493, 4.719], [2.407, 7.794, 8.87], [10.76, 6.817, 2.789], [1.871, 5.655, 4.756], [10.254, 9.159, 8.543], [4.495, 1.766, 7.44], [9.974, 3.775, 4.597], [7.146, 1.843, 3.202], [4.888, 8.659, 0.159]]}}, "run_times": ["melt and quench on the learned potential PET-MAD-S 1.6 (with VASP's single points, to correct its pressure), 6 runs (99 to 102 atoms): 6,156 to 12,472 s each on 4 vCPUs (AMD EPYC).", "r²SCAN+rVV10 relaxation in VASP, 6 runs (99 to 102 atoms): 399 to 910 s each on 16 vCPUs (AMD EPYC).", "r²SCAN response to a field in VASP, 4 runs (99 to 102 atoms): 2,550 to 3,285 s each on 16 vCPUs (AMD EPYC).", "r²SCAN+rVV10 force constants in VASP, 4 runs (99 to 102 atoms): 492 to 794 s each on 16 vCPUs (AMD EPYC).", "r²SCAN+rVV10 elastic constants in VASP, 6 runs (99 to 102 atoms): 607 to 2,295 s each on 16 vCPUs (AMD EPYC, Intel Xeon).", "HSE06 levels in VASP, 4 runs (99 to 102 atoms): 149 to 433 s each on 16 vCPUs (AMD EPYC, Intel Xeon).", "r²SCAN optical spectrum in VASP, 4 runs (99 to 102 atoms): 1,072 to 1,407 s each on 16 vCPUs (AMD EPYC, Intel Xeon)."]}